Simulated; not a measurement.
{"formula": "Cu3NbS4", "space_group": "P-43m", "property": "the paramagnet's gap, local moments and mass enhancement, from its d electrons' repulsion", "method": {"name": "DFT+DMFT, starting from the crystal as relaxed in r²SCAN", "program": "w2dynamics 1.1.5; Quantum ESPRESSO 7.5; TRIQS 4.0.2", "settings": {"double_counting": "fixed", "bands": "pbesol", "kelvin": 600, "anion_u": true}, "run_in": "PBEsol+DMFT at 600 K with a fixed double counting", "by_quantity": ["band gap: PBEsol+DMFT at 600 K with a fixed double counting, paramagnetic"], "in_general": "Dynamical mean-field theory solves open d shells' density–density repulsion by quantum Monte Carlo, without magnetic order, spin–orbit coupling or correlations between atoms. It starts from DFT, with a fixed U lowering anions' p levels. U is from linear response (±0.5 eV), and J 70% of the atom's. Gaps are mostly within 1 eV of measurement (Fe₂O₃'s is nearly doubled), γ within about threefold. Some Mott insulators stay metallic. This calculation starts from PBEsol's bands. In our tests its gaps on r²SCAN's and PBEsol's bands differed by up to about 0.8 eV, either way. On r²SCAN's its γ was lower in 9 of 10 metals, typically by 15%, and so further below measurement in 8. On r²SCAN's bands over a third of the high-spin oxides of Mn, Fe and Co didn't settle, and so got no values. On PBEsol's, the fluoride MnF₂'s gap is 2 to 4 eV too narrow. Quantum ESPRESSO gives the bands and U. TRIQS gives the orbitals and lattice sums, and w2dynamics the Monte Carlo, which TRIQS repeats. Our own scripts run the loop, fit the self-energy, and derive gaps, masses and γ.", "caveats": ["A broad band may give none, though it holds many states. The gap is found from a self-energy that is continued from imaginary frequencies, so gaps that differ by under about 0.4 eV may differ only by noise.", "Hund's coupling, the double counting and the use of a U on anions were chosen here to suit measured gaps, masses and heat capacities, perhaps including this crystal's."]}, "values": {"paramagnet's_state_by_DMFT_(insulator_semimetal_bad_metal_damped_metal_or_Fermi_liquid)": "insulator", "paramagnet's_gap_by_DMFT_in_eV": 1.6, "magnetic_ions'_share_of_the_states_at_the_poorer_edge_of_the_gap_by_DMFT_taken_as_0_if_there_is_no_gap_or_a_wide_band_sets_it_in_%": 0, "mass_enhancement_by_DMFT": null, "electronic_heat_capacity_coefficient_γ_by_DMFT_per_formula_unit_in_mJ/(mol_K²)": null, "paramagnet's_largest_lasting_local_moment_along_one_axis_by_DMFT_in_μB": 0, "largest_instantaneous_local_moment_along_one_axis_by_DMFT_in_μB": 1.67}, "structure": {"cell": {"a": 5.485}, "sites": [["Cu", "3c", 0, 0.5, 0.5], ["Nb", "1b", 0.5, 0.5, 0.5], ["S", "4e", 0.2568, 0.2568, 0.2568]], "relaxed_in": "r²SCAN", "starting_structure": "a measured one from the Crystallography Open Database"}, "notes_on_the_results": {"notes": ["DFT+DMFT of the paramagnet at 600 K, by w2dynamics and TRIQS on Quantum ESPRESSO's PBEsol bands without spin. The p levels are lowered by a fixed U, from linear response in other compounds: 3 eV on S. The d shells have U from linear response and J at 70% of the free atom's: 2.6 and 0.48 eV for Nb. Those of Cu have too few states just above or just below the Fermi level to count as open, and were left as bands. The double counting is fixed at the bands' own d counts, which holds the shells near those, in place of the density's feedback.", "The paramagnet is an insulator, with a gap of 1.6 eV, where the bands have a gap of 1.7 eV. In their nearest 0.5 eV, the main bodies of states are 5% Nb d on the filled side and 50% Nb d on the empty one.", "Nb's d shell holds 4.00 electrons with its share of the bonds (4.02 in the bands), and that number fluctuates by ±1.19. Electrons in each orbital, lowest level first: e 0.84 × 2; t₂ 0.77 × 3.", "Nb's moment is 1.67 μB at any instant, as a root mean square along one axis, and 0.00 μB of that lasts rather than being screened. Its d states peak at about −6.1, −4.8, −2.3 and +1.4 eV from the middle of the gap. Peaks that lie over 1 eV away are rough, and may merge. A broad band may give none, though it holds many states. The gap is found from a self-energy that is continued from imaginary frequencies, so gaps that differ by under about 0.4 eV may differ only by noise."]}, "run_times": {"this_calculation": ["Quantum ESPRESSO, DFPT@PBEsol linear-response Hubbard U with its ground state (8 atoms, 1 perturbed atom, coarse k- and q-meshes): 3.1 min on 16 vCPUs (AMD EPYC)."]}}